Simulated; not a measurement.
{"formula": "MgNi3Zn4", "space_group": "P4/mmm", "property": "electric field gradients and quadrupole couplings", "method": {"name": "r²SCAN", "program": "our DFT code", "known_error": "In our tests on 74 crystals, 83 quadrupole couplings of various elements lay typically 10% from the measured ones, and within 25% four times in five, though small ones can be far off."}, "notes": ["The gradients are for atoms at rest. Vzz is the tensor's principal value of largest size. A coupling is the size of eQVzz/h, for the isotope's tabulated quadrupole moment Q (Stone, IAEA, INDC(NDS)-0833, 2021). A site's number counts its element's sites in the structure's order."], "caution": "Some of these results are doubtful; see the notes after them.", "structure": {"cell": {"a": 3.789, "c": 7.051}, "sites": [["Mg", "1a", 0, 0, 0], ["Ni", "1b", 0, 0, 0.5], ["Ni", "1c", 0.5, 0.5, 0], ["Ni", "1d", 0.5, 0.5, 0.5], ["Zn", "4i", 0, 0.5, 0.2714]], "relaxed_in": "r²SCAN", "starting_structure": "a calculated one from the Alexandria database"}, "values": {"sites": {"Mg": {"Vzz_1e21_V_per_m2": 1.24, "asymmetry": 0.0, "isotope": "25Mg", "quadrupole_coupling_size_MHz": 5.96, "highest_NQR_line_MHz": 1.79}, "Ni1": {"Vzz_1e21_V_per_m2": 2.29, "asymmetry": 0.0, "isotope": "61Ni", "quadrupole_coupling_size_MHz": 8.95, "highest_NQR_line_MHz": 4.48}, "Ni2": {"Vzz_1e21_V_per_m2": 0.55, "asymmetry": 0.0, "isotope": "61Ni", "quadrupole_coupling_size_MHz": 2.14, "highest_NQR_line_MHz": 1.07}, "Ni3": {"Vzz_1e21_V_per_m2": 0.6, "asymmetry": 0.0, "isotope": "61Ni", "quadrupole_coupling_size_MHz": 2.36, "highest_NQR_line_MHz": 1.18}, "Zn": {"Vzz_1e21_V_per_m2": 1.23, "asymmetry": 0.81, "Vzz_axis": "at right angles to c", "isotope": "67Zn", "quadrupole_coupling_size_MHz": 3.64, "highest_NQR_line_MHz": 0.993}}}, "ground_state": {"method": "r²SCAN", "program": "our DFT code", "energy_above_hull_meV_per_atom": 67, "magnetic_order": "none"}, "notes_on_the_results": {"notes": ["The gradient at Ni1, Ni2 and Ni3 is less sure than the known error says. In our repeats of gradients over 0.3 × 10²¹ V/m² that passed our other checks, our DFT code's and VASP's sizes differed by over a quarter at 17 of 48 sites of Ni and 12 of 44 of Ir, against 4% of all others.", "At Mg, Ni1, Ni2 and Ni3, a coarser mesh of k-points may change the gradient by up to a quarter, or by 0.04 × 10²¹ V/m² where it is small.", "Where the asymmetry is near 1, Vzz's sign and axis say little."]}, "run_times": {"this_property": ["Our DFT code, r²SCAN single point with electric field gradients (8 atoms, 3,600 k-points): 17 s on 16 vCPUs (AMD EPYC).", "Our DFT code, r²SCAN single point with electric field gradients (8 atoms, 1,728 k-points): 38 s on 4 vCPUs (Intel Xeon).", "Together these used 7.1 vCPU-minutes."]}}